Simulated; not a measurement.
{"formula": "SrEu(OH)2Br2", "space_group": "Cm", "property": "band gap", "method": {"name": "HSE06, without phonons or spin–orbit coupling", "program": "our DFT code", "known_error": "In our tests on three rock-salt chalcogenides of divalent europium, HSE06's gap was 1 to 1.5 eV narrower than the measured one, and we have no test on its other compounds."}, "notes": ["The least direct gap is taken within one spin.", "With divalent europium this gap depends on the code: VASP's is usually about 0.3 eV narrower than our DFT code's.", "HSE06's band edges were sought on its k-mesh, at points where the ground state's bands lie at or near their edges, and where its own levels pointed to a narrower gap. So a place that symmetry doesn't fix is usually taken from those bands, and is only rough.", "HSE06 with spin–orbit coupling isn't set up here for magnets.", "Coordinates of k are in the reciprocal axes of the conventional cell.", "The remaining notes are on the crystal's structure and ground state.", "r²SCAN can make the volume of a compound of divalent Eu 5% too small.", "r²SCAN puts europium's filled 4f states too high, so the real gap may be much wider than r²SCAN's.", "r²SCAN can choose the wrong magnetic order, or give one to a crystal that really has none."], "caution": "The crystal's structure or ground state is in some doubt; see the notes after the results.", "values": {"band_gap_eV": 2.49, "gap_type": "indirect", "valence_top_at": "near k = (1, 0.35, 0)", "conduction_bottom_at": "Γ", "least_direct_gap_eV": 2.58, "least_direct_gap_at": "Γ", "band_gap_with_spin_orbit_eV": null}, "structure": {"cell": {"a": 11.56, "b": 4.043, "c": 7.532, "beta": 119.14}, "sites": [["Sr", "2a", 0, 0, 0], ["Eu", "2a", 0.3599, 0, 0.4991], ["O", "2a", 0.375, 0, 0.8338], ["O", "2a", 0.9844, 0, 0.661], ["H", "2a", 0.0605, 0, 0.6405], ["H", "2a", 0.2971, 0, 0.8496], ["Br", "2a", 0.6069, 0, 0.4086], ["Br", "2a", 0.7537, 0, 0.0946]], "relaxed_in": "r²SCAN", "starting_structure": "a calculated one from the Open Quantum Materials Database"}, "ground_state": {"method": "r²SCAN", "program": "our DFT code", "energy_above_hull_meV_per_atom": 9, "band_gap_eV": 0.64, "magnetic_order": "ferromagnetic", "kind_of_order_is_decided_in_this_method": false}, "notes_on_the_results": {"notes": ["Both edges belong to the majority spin.", "The remaining notes are on the crystal's structure and ground state.", "The magnetic order is undecided, since the lowest states are too close to rank with confidence.", "The gap depends on the order: in r²SCAN and on the same k-points, another state, with opposed spins and no net moment, has a gap that is 0.09 eV wider."]}, "run_times": {"this_property": ["Our DFT code, HSE06 single point with band energies (8 atoms, 45 k-points, bands at 6 k-points, spin-polarised): 30 s on 16 vCPUs (Intel Xeon)."]}}